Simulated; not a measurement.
{"formula": "TlMnICl2", "space_group": "P2_1/m", "property": "altermagnetism and spin splitting", "method": {"name": "r²SCAN+U+rVV10 (U = 1.7 eV on Mn)", "program": "dft", "known_error": "Its classing of a given order agreed with a second analysis for all 137 antiferromagnets in our tests, so it is as sure as the calculated order and structure."}, "notes": ["In the calculated order, spins are opposed in half of the Mn–Mn pairs at 3.89 Å and in all at 5.19 Å. The real crystal's pattern can be another.", "The values leave out spin–orbit coupling.", "The remaining notes are on the crystal's structure and ground state.", "In our tests on five chlorides and bromides, the gap in r²SCAN with a U was up to 1.5 eV too narrow.", "With spin–orbit coupling a gap in r²SCAN+U+rVV10 is usually too narrow, so it needn't be nearer the real one than the gap without.", "r²SCAN+U+rVV10 can choose the wrong magnetic order, or give one to a crystal that really has none."], "caution": "The crystal's structure or ground state is in some doubt; see the notes after the results.", "structure": {"cell": {"a": 8.469, "b": 5.193, "c": 7.205, "beta": 92.75}, "sites": [["Tl", "2e", 0.1581, 0.25, 0.2693], ["Mn", "2e", 0.4478, 0.25, 0.8055], ["I", "2e", 0.1264, 0.25, 0.7542], ["Cl", "2e", 0.5342, 0.25, 0.1368], ["Cl", "2e", 0.656, 0.25, 0.6051]], "relaxed_in": "r²SCAN+U+rVV10 (U = 1.7 eV on Mn)", "starting_structure": "a calculated one from the Alexandria database"}, "values": {"is_altermagnet": false, "largest_spin_moment_within_a_sphere_μB": 4.33}, "ground_state": {"method": "r²SCAN+U+rVV10", "program": "dft", "energy_above_hull_meV_per_atom": 79, "magnetic_order": "antiferromagnetic"}, "notes_on_the_results": {"notes": ["It isn't an altermagnet, since a translation takes one spin's atoms to the other's, which makes the two spins' bands the same at every k-point. None of the orders that were searched is one.", "The remaining notes are on the crystal's structure and ground state.", "The crystal's relaxation moved far from the starting structure.", "In its magnetic order, a distortion shifts atoms by up to 0.01 Å, which is averaged out in the structure that is given."]}}